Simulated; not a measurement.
{"material": "amorphous SiO₂/largely crystalline HfO₂ with an oxide layer of 75% Lu and 25% Dy", "family": "dipole layers between amorphous silica and largely crystalline hafnia", "design": {"dopant": "Dy", "codopant": "Lu", "share": 75}, "added_cations_1e14_per_cm2": {"Dy": 1.81, "Lu": 5.44}, "method": "Learned potentials made this structure. NEP89 quenched the two films, and PET-MAD relaxed them, and then, with every mass set to 25 u, melted the middle of the stack at 5000 K, held it at 3200 K for 4.5 ps, cooled it to 1400 K in 9 ps and then to 100 K, and relaxed it. r²SCAN in our DFT code at 500 eV (PAW, Γ point, dipole correction) then relaxed it for up to 12 steps, towards 0.12 eV/Å. Atoms tagged 0 stayed where the potentials put them, and those tagged 2 moved as one body. The undoped stacks' and crystalline oxides' values were calculated beforehand in our DFT code, with the same PAW files. A threshold shift is the vacuum step of a blank, which is the same stack with a layer of HfO₂, less this stack's. The learned potential is poor for open 4f shells, so it melted Y in place of Dy, and only the DFT relaxation tells the two apart. There Dy is trivalent, with its 4f electrons held in the core, so their levels are left out of the gap.", "check_against_measurements": "This method missed its check: for six elements, differences between mean shifts were 0.32 V off, where 0.25 was allowed and predicting no change gives 0.44. That supports a large change's direction, and not its size. The other quantities are unchecked. Measured with Dy alone, in other stacks: about −0.25 V from a 1 nm cap, of which an unknown share reached the interface (Van Elshocht et al., Journal of Vacuum Science and Technology B 27, 209, 2009). No measured shift was compared for Lu.", "limits": "There is no silicon channel, gate metal or fixed charge, and the layer was put at the interface by hand. The potentials have no explicit long-range electrostatics. PET-MAD's energies favour large dipoles more than r²SCAN's do, so it probably exaggerates differences between layers. The slab's free faces can set its gap. The melt's height is fixed by an assumed volume for each oxide, which the added thickness mostly repeats.", "note": "This is one small glass. Its step scatters from glass to glass by 0.6 to 1.2 V, depending on the layer, so only the mean of many is a prediction. A state's shares are as our DFT code divides it among the atoms, and another division would give other shares.", "caution": "Some of these results are doubtful; see the notes after them.", "zero_of_the_shifts": "The blank only adds HfO₂ to HfO₂, which should shift nothing, yet its vacuum step lies 0.26 ± 0.05 V from that of the stack with no layer, for an unknown cause. So the zero of these shifts is unsure by about that much, and those from the blank were mostly more negative than the measured ones.", "threshold_shift_of_all_cells_V": {"mean": -0.384, "standard_error": 0.072, "cells": 127, "mean_from_the_stack_with_no_layer": -0.117}, "r2SCAN": {"vacuum_step_hafnia_less_silica_eV": -1.142, "slab_gap_eV": 4.17, "highest_filled_state_shares": {"Si": 0.0, "O": 0.96, "Hf": 0.04, "Dy": 0.0, "Lu": 0.0}, "lowest_empty_state_shares": {"Si": 0.01, "O": 0.49, "Hf": 0.45, "Dy": 0.0, "Lu": 0.05}, "threshold_shift_V": -0.402, "largest_force_left_eV_per_angstrom": 0.138, "dopants": {"Dy": {"effective_coordination_number": 5.45, "oxygen_bond_angstrom": 2.266, "share_of_its_oxygens_on_Si": 0.6, "share_of_its_oxygens_on_Hf": 0.4}, "Lu": {"effective_coordination_number": 4.2, "oxygen_bond_angstrom": 2.132, "share_of_its_oxygens_on_Si": 0.42, "share_of_its_oxygens_on_Hf": 0.75}}, "Si_O_Si_bridges": 40, "oxygens_on_one_Si": 16, "O_O_bonds": 0}, "structure_from_the_learned_potentials": {"cell_angstrom": [10.5, 10.5, 29.0], "elements": "Si O Si Si Si O O O O Si O O Si O O O O O Si O O Si O O Si Si O Si O Si O O O O Si O O Si O Si O O O Si Si O Si Si Si O Si O O O Si O O O O O O O O Si O O O O O Si O O Hf O Hf O O O O O O Hf O O O Hf Hf O Hf O O Hf Hf Hf O O Hf O Hf O O Hf Hf Hf O Hf O O O Hf O O Hf Hf Hf O O O O O O Hf O O Hf O O O O O O O O O O Hf O O Hf Hf O O O O Dy Lu O O O Dy Lu O Lu O O Lu Lu O O O O O O Lu", "tags": "00001001110001000001110011011001110110111000011011000011100110111100100022121212221221212222211121112112212222112212212112211122222111111211111111111111111111111111", "positions_angstrom": [[8.664, 9.329, 6.268], [10.185, 8.838, 6.207], [7.684, 6.596, 6.121], [7.259, 2.282, 8.547], [9.431, 8.724, 10.849], [2.057, 10.131, 6.189], [5.978, 1.662, 7.753], [3.066, 3.914, 11.938], [4.103, 0.656, 15.234], [2.8, 2.368, 9.094], [9.453, 3.037, 5.274], [3.985, 9.291, 7.664], [4.941, 5.082, 6.294], [9.838, 2.566, 10.812], [10.035, 4.465, 7.523], [1.264, 8.725, 8.253], [8.048, 9.364, 7.788], [1.68, 3.224, 8.32], [7.469, 8.053, 8.587], [4.829, 9.524, 10.188], [3.079, 6.538, 11.958], [2.324, 7.88, 12.486], [6.226, 5.941, 5.778], [8.746, 0.332, 5.658], [5.248, 4.381, 9.232], [4.02, 5.226, 11.95], [8.416, 2.32, 7.432], [8.876, 1.257, 10.996], [4.139, 3.219, 9.333], [5.539, 1.998, 6.207], [4.389, 0.881, 5.937], [8.495, 4.834, 11.396], [0.262, 7.858, 10.329], [7.67, 1.449, 9.872], [3.386, 0.126, 6.978], [2.462, 1.748, 10.568], [0.407, 4.814, 9.995], [2.026, 5.938, 6.142], [9.609, 10.338, 10.558], [4.524, 1.891, 14.331], [6.728, 3.749, 9.076], [6.88, 1.986, 5.284], [7.811, 8.13, 5.52], [4.512, 8.522, 8.965], [0.859, 4.606, 8.437], [8.367, 1.181, 12.546], [2.7, 2.334, 12.048], [1.22, 8.806, 6.631], [9.957, 4.168, 11.238], [5.084, 5.209, 10.667], [9.922, 4.499, 5.894], [8.8, 5.603, 5.499], [1.813, 5.718, 7.742], [5.887, 7.891, 8.447], [8.256, 9.94, 16.682], [0.145, 4.29, 12.713], [4.108, 1.538, 12.64], [4.932, 5.23, 7.898], [3.539, 5.602, 5.676], [2.286, 8.95, 11.186], [6.001, 2.431, 14.468], [0.9, 5.006, 5.378], [3.224, 7.565, 9.377], [1.733, 8.241, 9.716], [8.103, 8.118, 10.058], [9.119, 8.519, 12.384], [4.967, 3.49, 5.983], [1.839, 7.519, 5.888], [9.669, 5.943, 16.452], [8.409, 1.913, 5.86], [7.998, 6.759, 7.735], [3.024, 1.074, 8.222], [6.196, 5.244, 22.2], [7.307, 3.494, 21.91], [5.682, 8.621, 18.126], [10.028, 10.491, 21.712], [7.9, 4.676, 14.594], [7.638, 1.744, 23.724], [5.746, 5.604, 16.182], [4.829, 1.741, 23.676], [10.028, 3.486, 21.708], [3.531, 10.491, 23.299], [4.366, 7.167, 18.678], [2.059, 10.49, 21.907], [7.309, 10.496, 21.91], [4.045, 4.838, 15.388], [0.944, 1.741, 22.189], [3.812, 4.33, 17.267], [0.946, 8.741, 22.191], [2.387, 8.742, 23.721], [2.386, 1.744, 23.715], [8.783, 3.491, 23.297], [0.945, 5.24, 22.19], [7.628, 6.35, 15.832], [6.54, 1.81, 20.131], [1.657, 0.128, 18.057], [6.196, 8.745, 22.198], [6.542, 5.319, 20.089], [7.968, 6.957, 19.784], [1.599, 6.86, 18.097], [4.78, 10.494, 21.716], [2.767, 6.791, 19.792], [4.325, 10.033, 11.994], [8.783, 10.493, 23.299], [7.64, 5.242, 23.726], [7.748, 3.407, 19.676], [10.081, 1.742, 23.668], [4.83, 5.242, 23.674], [2.058, 6.991, 21.908], [6.193, 1.744, 22.199], [3.378, 8.797, 13.381], [3.76, 5.002, 19.751], [3.532, 6.99, 23.3], [3.529, 3.491, 23.299], [2.769, 0.26, 19.708], [10.026, 6.99, 21.708], [4.829, 8.741, 23.671], [1.826, 8.772, 19.926], [2.386, 5.241, 23.72], [6.953, 10.248, 17.624], [1.378, 1.785, 20.104], [8.785, 6.991, 23.299], [7.639, 8.747, 23.725], [1.381, 8.588, 16.174], [2.407, 3.505, 19.505], [8.974, 5.114, 19.43], [4.778, 6.991, 21.715], [10.081, 5.239, 23.665], [4.778, 3.491, 21.716], [2.058, 3.493, 21.903], [10.081, 8.736, 23.667], [4.997, 8.419, 16.289], [9.683, 7.59, 18.846], [5.921, 9.79, 12.865], [1.053, 3.73, 18.019], [0.032, 5.52, 18.295], [8.955, 2.374, 18.611], [7.308, 6.995, 21.915], [0.67, 8.814, 18.071], [5.328, 5.266, 18.299], [6.413, 3.525, 18.144], [7.255, 7.151, 14.049], [10.215, 2.524, 15.563], [4.428, 10.077, 18.728], [7.779, 9.328, 13.759], [0.057, 1.768, 17.549], [3.717, 2.025, 19.119], [4.945, 5.222, 13.284], [6.67, 8.49, 20.013], [8.228, 2.404, 14.421], [5.64, 1.457, 18.348], [1.583, 1.893, 13.054], [7.144, 5.484, 12.82], [2.168, 5.432, 15.083], [1.249, 5.311, 20.094], [3.369, 9.284, 15.52], [1.125, 3.468, 14.332], [9.66, 10.153, 17.485], [3.439, 3.084, 14.649], [1.023, 7.595, 13.303], [8.236, 8.447, 16.014], [8.166, 0.415, 15.388], [7.005, 6.813, 17.96], [0.684, 6.879, 15.183]]}, "structure_after_r2SCAN": {"cell_angstrom": [10.5, 10.5, 29.0], "elements": "Si O Si Si Si O O O O Si O O Si O O O O O Si O O Si O O Si Si O Si O Si O O O O Si O O Si O Si O O O Si Si O Si Si Si O Si O O O Si O O O O O O O O Si O O O O O Si O O Hf O Hf O O O O O O Hf O O O Hf Hf O Hf O O Hf Hf Hf O O Hf O Hf O O Hf Hf Hf O Hf O O O Hf O O Hf Hf Hf O O O O O O Hf O O Hf O O O O O O O O O O Hf O O Hf Hf O O O O Dy Lu O O O Dy Lu O Lu O O Lu Lu O O O O O O Lu", "tags": "00001001110001000001110011011001110110111000011011000011100110111100100022121212221221212222211121112112212222112212212112211122222111111211111111111111111111111111", "positions_angstrom": [[8.664, 9.329, 6.268], [10.185, 8.838, 6.207], [7.684, 6.596, 6.121], [7.259, 2.282, 8.547], [9.528, 8.68, 10.728], [2.057, 10.131, 6.189], [5.978, 1.662, 7.753], [3.09, 4.111, 11.935], [4.891, 1.037, 15.094], [2.82, 2.384, 9.077], [9.453, 3.037, 5.274], [3.985, 9.291, 7.664], [4.941, 5.082, 6.294], [9.93, 2.464, 10.5], [10.035, 4.465, 7.523], [1.264, 8.725, 8.253], [8.048, 9.364, 7.788], [1.68, 3.224, 8.32], [7.469, 8.053, 8.587], [4.868, 9.541, 10.149], [3.275, 6.787, 11.906], [2.451, 8.114, 12.412], [6.226, 5.941, 5.778], [8.746, 0.332, 5.658], [5.273, 4.389, 9.215], [4.101, 5.409, 11.888], [8.416, 2.32, 7.432], [8.995, 1.152, 10.773], [4.164, 3.231, 9.317], [5.539, 1.998, 6.207], [4.389, 0.881, 5.937], [8.514, 4.631, 11.312], [0.321, 7.745, 10.266], [7.664, 1.387, 9.822], [3.386, 0.126, 6.978], [2.54, 1.835, 10.593], [0.446, 4.795, 10.006], [2.026, 5.938, 6.142], [9.698, 10.255, 10.258], [5.065, 2.225, 14.038], [6.747, 3.746, 9.075], [6.88, 1.986, 5.284], [7.811, 8.13, 5.52], [4.512, 8.522, 8.965], [0.859, 4.606, 8.437], [8.625, 1.082, 12.345], [2.942, 2.474, 12.017], [1.22, 8.806, 6.631], [9.975, 3.998, 11.109], [5.13, 5.273, 10.604], [9.922, 4.499, 5.894], [8.8, 5.603, 5.499], [1.813, 5.718, 7.742], [5.887, 7.891, 8.447], [8.634, 10.243, 16.354], [0.053, 3.894, 12.644], [4.45, 1.805, 12.439], [4.932, 5.23, 7.898], [3.539, 5.602, 5.676], [2.287, 9.08, 11.06], [6.498, 2.862, 13.841], [0.9, 5.006, 5.378], [3.243, 7.544, 9.351], [1.765, 8.23, 9.687], [8.141, 8.059, 10.046], [9.311, 8.622, 12.279], [4.967, 3.49, 5.983], [1.839, 7.519, 5.888], [9.962, 6.206, 16.172], [8.409, 1.913, 5.86], [7.998, 6.759, 7.735], [3.024, 1.074, 8.222], [6.537, 5.529, 21.773], [7.649, 3.779, 21.483], [6.049, 8.898, 17.734], [10.37, 10.777, 21.285], [8.225, 4.914, 14.444], [7.979, 2.03, 23.297], [5.986, 5.882, 15.931], [5.17, 2.027, 23.249], [10.369, 3.772, 21.281], [3.873, 10.776, 22.872], [4.692, 7.469, 18.285], [2.401, 10.776, 21.48], [7.65, 10.782, 21.483], [4.291, 5.093, 15.217], [1.285, 2.026, 21.762], [4.066, 4.522, 17.131], [1.287, 9.027, 21.765], [2.729, 9.028, 23.294], [2.728, 2.029, 23.288], [9.125, 3.777, 22.87], [1.287, 5.525, 21.763], [7.923, 6.602, 15.551], [6.878, 2.085, 19.699], [2.127, 0.401, 17.601], [6.538, 9.031, 21.771], [6.888, 5.609, 19.703], [8.343, 7.269, 19.419], [1.902, 7.14, 17.669], [5.121, 10.78, 21.289], [3.089, 7.095, 19.387], [4.439, 10.239, 11.898], [9.124, 10.779, 22.872], [7.981, 5.528, 23.299], [8.076, 3.692, 19.296], [10.423, 2.028, 23.241], [5.171, 5.528, 23.248], [2.399, 7.277, 21.481], [6.535, 2.03, 21.772], [3.42, 9.126, 13.304], [4.126, 5.352, 19.469], [3.873, 7.276, 22.873], [3.871, 3.777, 22.872], [3.17, 0.577, 19.314], [10.368, 7.276, 21.281], [5.171, 9.026, 23.244], [2.174, 9.075, 19.534], [2.728, 5.526, 23.294], [7.339, 10.506, 17.312], [1.763, 2.091, 19.606], [9.127, 7.277, 22.873], [7.981, 9.033, 23.298], [1.721, 8.96, 15.869], [2.89, 3.84, 18.961], [9.301, 5.416, 19.098], [5.12, 7.277, 21.288], [10.423, 5.525, 23.238], [5.12, 3.777, 21.289], [2.4, 3.778, 21.476], [10.423, 9.022, 23.241], [5.311, 8.718, 15.91], [10.031, 7.904, 18.499], [6.043, 9.959, 12.696], [1.402, 4.036, 17.58], [0.355, 5.76, 17.959], [9.303, 2.666, 18.278], [7.649, 7.28, 21.488], [1.015, 9.123, 17.738], [5.675, 5.568, 18.017], [6.778, 3.837, 17.739], [7.412, 7.33, 13.798], [10.566, 2.724, 15.363], [4.723, 10.361, 18.152], [7.959, 9.56, 13.548], [0.462, 2.03, 17.338], [4.154, 2.284, 18.772], [5.063, 5.427, 13.188], [7.0, 8.784, 19.625], [8.758, 2.664, 13.991], [6.027, 1.754, 17.859], [1.995, 1.939, 13.15], [7.251, 5.529, 12.714], [2.425, 5.624, 14.864], [1.619, 5.582, 19.668], [3.703, 9.858, 15.554], [1.454, 3.666, 14.197], [10.025, 10.458, 17.176], [3.903, 3.3, 14.506], [1.142, 7.669, 13.137], [8.601, 8.738, 15.699], [8.482, 0.732, 15.086], [7.341, 7.103, 17.617], [1.034, 7.167, 15.087]]}, "notes_on_the_results": {"known_limit": "Where our DFT code holds a lanthanide's 4f shell in the core, it uses pslibrary's PAW files with an added f projector. That projector was set by agreement with VASP, so a repeat in VASP isn't wholly independent. "}, "run_times": ["melt and quench of 2 cells with the learned potential PET-MAD, 64 runs (164 atoms): 2,667 to 5,602 s each on 4 vCPUs (AMD EPYC, Intel Xeon).", "r²SCAN relaxation in our DFT code, 127 runs (164 atoms): 112 to 2,844 s each on 16 vCPUs (AMD EPYC, Intel Xeon).", "HSE06 single point in our DFT code, 4 runs (164 atoms): 563 to 2,771 s each on 16 vCPUs (AMD EPYC, Intel Xeon)."]}